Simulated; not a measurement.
{"formula": "Co4GaAl3", "space_group": "Pmmm", "property": "phonon-limited electrical resistivity", "method": {"name": "An attempt at harmonic phonons and their coupling to the electrons by linear response in r²SCAN, without spin–orbit coupling, and then at the Boltzmann equation, whose result our own script scales to the converged plasma energy", "program": "dft", "known_error": "In our tests it gave 0.35 to 1.6 times the measured resistivities of 37 compounds, and typically 0.85 times."}, "notes": ["Ga and Al are ordered here on sites with like surroundings, over which a real sample may mix them at random. The resistivity is the ordered model's. Scattering by disorder is left out, and can far outweigh the phonons', so the disordered alloy's may be many times higher.", "The remaining notes are on the crystal's structure and ground state.", "r²SCAN can give a metal moments that are too large, or that the real one lacks, and can choose the wrong order."], "caution": "Some of these results are doubtful; see the notes after them.", "structure": {"cell": {"a": 2.899, "b": 3.974, "c": 7.951}, "sites": [["Co", "1a", 0, 0, 0], ["Co", "1c", 0, 0, 0.5], ["Co", "2r", 0, 0.5, 0.25], ["Ga", "1f", 0.5, 0.5, 0], ["Al", "1h", 0.5, 0.5, 0.5], ["Al", "2s", 0.5, 0, 0.2519]], "relaxed_in": "r²SCAN", "starting_structure": "a calculated one from the Alexandria database"}, "values": {"resistivity_300K_microohm_cm": null}, "ground_state": {"method": "r²SCAN", "program": "dft", "energy_above_hull_meV_per_atom": 0, "magnetic_order": "ferrimagnetic", "kind_of_order_is_decided_in_this_method": false}, "notes_on_the_results": {"notes": ["No value is given. The ground state has moments, which a run in PBEsol didn't keep, and this calculation is of the crystal without them.", "The run's numbers follow all the same. They may be far off.", "The DFT code relaxed the crystal again in r²SCAN, where its volume is 1.2% smaller and its cell's proportions change by 3%. Linear response gave its harmonic phonons and their coupling to the electrons, on a mesh that stands for a supercell 12 Å wide. The electrons' smearing of 0.4 eV, with which the phonons were calculated, can hide a weak charge-density wave. For the sums over the Fermi surface, the phonons and their coupling were interpolated onto a much denser mesh.", "By the Boltzmann equation, phonons give a perfect crystal 4.41 μΩ cm at 300 K, as the inverse of its mean conductivity. It is 4.51 along a, 4.20 along b and 4.52 along c.", "Carriers, in r²SCAN: a plasma energy of 3.76 eV, 0.33 states per eV per atom at the Fermi level, and a root mean square speed of 0.43 × 10⁶ m/s. The plasma energy is a root mean square over directions. It is 3.73 along a, 3.85 along b and 3.71 along c.", "Scattering: λ = 0.06, and λ_tr = 0.06 with each collision counted by how much it turns the current. Half of λ_tr comes from phonons under 28.4 meV. The lifetime, by Drude's formula, is 78.4 fs.", "In μΩ cm, the resistivity is 1207 λ_tr over the square of the plasma energy in eV, times 0.89 for how fully 300 K excites the phonons, and times 0.98 for the rest: the current favours the states that scatter least, and the bands change within kT of the Fermi level. With only the temperature and the phonons' excitation changed, as in Ziman's formula, it rises by 0.411% per K at 300 K, and falls to 0.36 μΩ cm at 77 K, where that formula errs high. Half of the resistivity at 77 K comes from phonons under 24.3 meV.", "The mean free path, weighted by the current, is 63.9 nm. A square wire 8 nm wide along b, the best of three directions at right angles, would have 28.1 μΩ cm, if its walls scatter every electron diffusely. Wires in other directions may differ: in our two tests on cubic metals, they gave up to 7% more in NiAl, and about twice as much in ReO₃.", "By Drude's formula, the resistivity is scaled from the plasma energy on the Fermi surface's mesh to the converged one. The mean free path isn't scaled, and its change with the mesh isn't given. With an eighth of the points on the mesh for the Fermi surface, the resistivity comes out 1% lower, and the wire's differs by under 1%. The full mesh's density of states is within 3% of the converged one. The phonons' own mesh wasn't refined. At q = (0, 0, 0.5), q = (0, 0.5, 0), q = (0, 0.5, 0.5), q = (0.5, 0, 0), q = (0.5, 0.5, 0) and q = (0.5, 0.5, 0.5) in the reciprocal axes of the cell that is given, where a distortion would double the primitive cell, the phonons are merely interpolated, so an instability there could be missed."]}, "run_times": {"this_property": ["r²SCAN single point, 2 runs (8 atoms): 7 s (96 k-points) and 15 s (936 k-points) on 4 vCPUs (Intel Xeon).", "r²SCAN relaxation (8 atoms, 420 k-points, 7 steps): 9 s on 16 vCPUs (Intel Xeon).", "r²SCAN DFPT electron–phonon coupling with its ground state, Boltzmann resistivity and Eliashberg equations (8 atoms, 486 k-points, 18-point q-mesh, 9,216-point fine k- and q-mesh): 35 min on 60 vCPUs (Intel Xeon).", "Together these used 35 vCPU-hours."]}}